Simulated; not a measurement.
{"formula": "Ca2ZnSb", "space_group": "Amm2", "property": "Bader charges", "method": {"name": "r²SCAN+rVV10, with Bader's analysis of the density", "program": "our DFT code", "known_error": "In our tests on over 100 crystals, our DFT code's and VASP's mean charges of an element differed by 0.01 e in the median, and by about 0.3 e at most, in perchlorates, where our DFT code's match a calculation with all the electrons."}, "notes": ["A Bader charge is not an oxidation state: in a salt it's usually smaller, and in an alloy it also counts how the atoms share the space.", "Our own script averages the atoms' charges, and gives any maximum of the density on a bond between two like atoms of a non-metal or metalloid to those atoms.", "Electrons between the atoms, as in an electride, count as an atom's unless the density has a maximum there.", "The values leave out spin–orbit coupling."], "values": {"mean_charges_e": {"Ca": 1.37, "Zn": -1.04, "Sb": -1.7}, "mean_basin_volumes_Å3": {"Ca": 15.8, "Zn": 33.9, "Sb": 44.4}}, "structure": {"cell": {"a": 4.355, "b": 4.452, "c": 11.342}, "sites": [["Ca", "2a", 0, 0, 0], ["Ca", "2b", 0.5, 0, 0.2786], ["Zn", "2a", 0, 0, 0.7235], ["Sb", "2b", 0.5, 0, 0.5648]], "relaxed_in": "r²SCAN+rVV10", "starting_structure": "a calculated one from the Alexandria database"}, "ground_state": {"method": "r²SCAN+rVV10", "program": "our DFT code", "energy_above_hull_meV_per_atom": 114, "magnetic_order": "none"}, "run_times": {"this_property": ["Our DFT code, r²SCAN+rVV10 single point with Bader charges (4 atoms, 1,944 k-points): 13 s on 16 vCPUs (AMD EPYC)."]}}